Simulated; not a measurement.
{"formula": "BaCaFe4O8", "space_group": "P-31m", "property": "quasiparticle band gap", "method": {"name": "G₀W₀ from r²SCAN, without phonons or spin–orbit coupling, but for the values that name the coupling", "program": "VASP 6.6.1", "known_error": "In our tests on 16 magnetic insulators of 3d metals, G₀W₀ from r²SCAN missed the measured gap, mostly an optical one, by 0.35 eV on average and by 1.1 at worst, and was usually too narrow."}, "notes": ["The d orbitals of Fe are filled as in the ground state, but neither r²SCAN nor G₀W₀ has a U.", "Excitations within a partly filled d shell can absorb light far below this gap.", "VASP gives the quasiparticle levels, in the ground state's magnetic order, and our own scripts extrapolate them in k-points and basis and interpolate them between k-points.", "The remaining notes are on the crystal's structure and ground state.", "r²SCAN+U can choose the wrong magnetic order, or give one to a crystal that really has none."], "caution": "Some of these results are doubtful; see the notes after them.", "values": {"band_gap_eV": 4.19, "gap_type": "indirect, but nearly direct", "valence_top_at": "M", "conduction_bottom_at": "L", "least_direct_gap_eV": 4.2, "least_direct_gap_at": "M", "numerical_error_eV": 0.07, "band_gap_with_spin_orbit_eV": 4.18, "band_gap_in_r²SCAN_eV": 2.8, "quasiparticle_weight_at_valence_top": 0.69, "quasiparticle_weight_at_conduction_bottom": 0.65}, "structure": {"cell": {"a": 5.421, "c": 7.698}, "sites": [["Ba", "1a", 0, 0, 0], ["Ca", "1b", 0, 0, 0.5], ["Fe", "4h", "1/3", "2/3", 0.2402], ["O", "2c", "1/3", "2/3", 0], ["O", "6k", 0.3319, 0, 0.3029]], "relaxed_in": "r²SCAN+U (U = 2.5 eV on Fe)", "starting_structure": "a measured one from the Crystallography Open Database"}, "ground_state": {"method": "r²SCAN+U", "program": "our DFT code", "energy_above_hull_meV_per_atom": 0, "band_gap_eV": 3.65, "magnetic_order": "antiferromagnetic"}, "notes_on_the_results": {"notes": ["Other k-points, in another valley or along a flat band, lie so near an edge in energy that whether the gap is direct is too close to tell.", "By their charge within the atoms' spheres, the states at the top are 48% O p and 34% Fe d, and those at the bottom 79% Fe d. In these runs r²SCAN's own gap is 2.80 eV. The electrons' permittivity ε∞, in the RPA on r²SCAN's orbitals, is 4.5 on the finest mesh. The quasiparticles' weights Z are 0.69 at the top and 0.65 at the bottom.", "Convergence: meshes of 3 and 8 k-points, with the screening and the empty bands cut off at 100 eV, put the two edge states 4.56 eV apart. Extrapolating the mesh changes that by 0.00 eV, and extrapolating the basis by −0.36 eV. These steps are numerical, and only their sum is G₀W₀'s gap. The basis's effect was found on a coarse mesh, with cutoffs of up to 400 eV, and carried to these states by a fit on their orbitals. The gap's numerical error is about ±0.07 eV, mostly from the basis.", "With spin–orbit coupling and the spins along c, the gap is 4.18 eV. The shifts are those of like states in self-consistent r²SCAN+U, at the edges' k-points and others near them in energy. That run has a U of 4 eV, starts from the collinear filling of the d orbitals, and tries no other."]}, "run_times": {"this_property": ["Our DFT code, r²SCAN+U single point with band energies (14 atoms, 245 k-points, bands at 1 k-point, spin-polarised): 12 s on 16 vCPUs (Intel Xeon)."]}}